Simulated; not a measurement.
{"formula": "LaCo4Zn", "space_group": "P-6m2", "property": "relaxed structure and formation energy", "method": {"name": "r²SCAN", "program": "dft", "known_error": "On magnetic metals in our tests, it missed measured formation enthalpies by 0.08 eV per atom and volumes by 2% on average. Its competing phases and elements may have used any of our builds. Put on one zero, their energies agreed within 0.13 meV per atom in nine of ten, but about one magnetic run in fifty ended in another state."}, "notes": ["A learned potential took the relaxation's first steps, and DFT finished it. No distortion of lower symmetry was looked for, except any that an order of spins or orbitals brings, so the crystal may be unstable against one.", "The hull is built from a list of measured and predicted phases of these elements, in the same method. Most of those were relaxed by a learned potential and then loosely by DFT, which in a few left the potential's cell as it was.", "In our tests the cohesive energies of 22 transition metals missed by 0.4 eV per atom on average, and a compound carries its elements' errors in proportion.", "The states at the Fermi level are averaged over about 0.1 eV.", "A label such as Co1 counts that element's sites, in the structure's order.", "The formation energy is relative to double hcp La, ferromagnetic fcc Co (lower in r²SCAN than its usual form) and hcp Zn.", "Our list of phases has no other structure of this formula, so none was compared.", "r²SCAN puts the magnetic metals Cr, Fe and Co too low in energy beside many of their compounds, so one that has been made can seem unstable, most of all where that element is among its competing phases. In our tests, the formation energies of CoSb, Co₂P, Zr₂Co, HfCo₂, FeGe, FeSi and Cr₃Si lay about 0.1 to 0.2 eV per atom above measured ones, but those of Pt's alloys with Cr or Fe (CrPt₃, FePt, FePt₃ and Fe₃Pt) lay about as far below.", "r²SCAN can give a metal moments that are too large, or that the real one lacks, and can choose the wrong order."], "structure": {"cell": {"a": 5.113, "c": 3.954}, "sites": [["La", "1a", 0, 0, 0], ["Co", "1c", "1/3", "2/3", 0], ["Co", "3k", 0.4963, 0.5037, 0.5], ["Zn", "1e", "2/3", "1/3", 0]], "relaxed_in": "r²SCAN", "before_relaxation": {"source": "a guess, made by putting other elements into another crystal's structure, and relaxing or resizing it with learned potentials", "space_group": "P-6m2", "cell": {"a": 5.085, "c": 3.975}, "sites": [["La", "1a", 0, 0, 0], ["Co", "1c", "1/3", "2/3", 0], ["Co", "3k", 0.4958, 0.5042, 0.5], ["Zn", "1e", "2/3", "1/3", 0]]}}, "values": {"formation_energy_eV_per_atom": 0.014, "energy_above_hull_meV_per_atom": 132, "cohesive_energy_eV_per_atom": 4.04, "band_gap_eV": 0.0, "states_at_fermi_level_per_eV_per_atom": 0.84, "unenhanced_sommerfeld_coefficient_mJ_per_K2_per_mol_of_atoms": 1.98, "density_g_per_cm3": 8.16, "volume_Å3_per_atom": 14.92, "magnetic_order": "ferromagnetic", "kind_of_order_is_decided_in_this_method": true, "net_moment_μB_per_formula_unit": 5.42, "dimensions_of_bonding": 3, "is_polar": false, "nearest_neighbours_Å": {"Co–Co": 2.45, "Co–Zn": 2.49, "La–Co": 2.95}, "neighbours": {"La": "15 Co (3 at 2.95 and 12 at 3.23 Å), 3 Zn at 2.95 Å and 2 La at 3.95 Å", "Co1": "6 Co at 2.45 Å, 3 Zn at 2.95 Å and 3 La at 2.95 Å", "Co2": "6 Co (2 at 2.45, 2 at 2.50 and 2 at 2.61 Å), 2 Zn at 2.49 Å and 4 La at 3.23 Å [icosahedron]", "Zn": "9 Co (6 at 2.49 and 3 at 2.95 Å) and 3 La at 2.95 Å"}, "shortest_distances_of_other_pairs_Å": {"Zn–Zn": 3.95}, "lowest_mixture_of_other_formulas": [{"formula": "LaCo2Zn", "space_group": "Pmma", "share_of_atoms": 0.667, "formation_energy_eV_per_atom": -0.177, "structure_is_from": "Alexandria"}, {"formula": "Co", "share_of_atoms": 0.333}], "energy_above_that_mixture_meV_per_atom": 132, "lower_form_from_the_search_of_magnetic_orders": {"space_group": "Amm2", "cell": {"a": 4.081, "b": 4.96, "c": 9.018}, "sites": [["La", "2a", 0, 0, 0], ["Co", "2a", 0, 0, 0.3067], ["Co", "2b", 0.5, 0, 0.5055], ["Co", "4e", 0.5, 0.2487, 0.2622], ["Zn", "2a", 0, 0, 0.6775]]}}, "notes_on_the_results": {"notes": ["The search of magnetic orders also led to another form, with space group Amm2 and 15.21 Å³ per atom, which is 10 meV per atom lower, and which the energy above the hull doesn't count. That form is ferromagnetic, with moments of up to 1.73 μB within atomic spheres.", "Neighbours in that form: La has 15 Co at 2.77 to 3.36 Å and 3 Zn (1 at 2.91 and 2 at 2.95 Å). Co1 has 6 Co (4 at 2.42 and 2 at 2.72 Å), 2 Zn at 2.74 Å and 3 La (1 at 2.77 and 2 at 3.03 Å). Co2 has 6 Co (2 at 2.52, 2 at 2.63 and 2 at 2.72 Å), 2 Zn at 2.56 Å and 4 La at 3.21 Å [distorted icosahedron]. Co3 has 6 Co at 2.42 to 2.63 Å, 2 Zn at 2.51 Å and 4 La (2 at 3.21 and 2 at 3.36 Å) [icosahedron]. Zn has 8 Co (4 at 2.51, 2 at 2.56 and 2 at 2.74 Å) and 3 La (1 at 2.91 and 2 at 2.95 Å).", "The other values and the later notes are of the crystal, and not of that form.", "The relaxed crystal is itself among the listed phases, one built by analogy with a form of LaNi₄Zn."]}, "run_times": {"relaxation_and_ground_state": ["The learned potential PET-OMat, first guess at the structure, which DFT may not use (6 atoms): 9 s on 4 vCPUs (AMD EPYC).", "r²SCAN single point, 14 runs: from 11 s (6 atoms, 441 k-points, light settings) to 72 s (12 atoms, 216 k-points, spin-polarised, light settings) on 4 vCPUs (Intel Xeon), summing to 8.2 min.", "r²SCAN single point, 6 runs (12 atoms, spin-polarised): from 11 s (216 k-points, light settings) to 97 s (504 k-points) on 16 vCPUs, summing to 3.7 min.", "r²SCAN relaxation, 6 runs (spin-polarised): from 24 s (6 atoms, 640 k-points, 5 steps) to 55 s (12 atoms, 504 k-points, 5 steps) on 16 vCPUs, summing to 4.4 min.", "r²SCAN single point (6 atoms, 441 k-points, spin-polarised, light settings): 3.1 min on 4 vCPUs (Intel Xeon).", "r²SCAN single point with band energies (6 atoms, 1,400 k-points, bands at 213 k-points, spin-polarised): 37 s on 16 vCPUs (Intel Xeon).", "Together these used 3.1 vCPU-hours."]}}